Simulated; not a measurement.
{"formula": "Hf6VAs2", "space_group": "P-62m", "property": "Bader charges", "method": {"name": "r²SCAN, with Bader's analysis of the density", "program": "our DFT code", "known_error": "In our tests on over 100 crystals, our DFT code's and VASP's mean charges of an element differed by 0.01 e in the median, and by about 0.3 e at most, in perchlorates, where our DFT code's match a calculation with all the electrons."}, "notes": ["Sites are numbered by element in the order of the structure's list, and are given only where an element's atoms differ by 0.05 e or more.", "A Bader charge is not an oxidation state: in a salt it's usually smaller, and in an alloy it also counts how the atoms share the space.", "Our own script averages the atoms' charges, and gives any maximum of the density on a bond between two like atoms of a non-metal or metalloid to those atoms.", "Electrons between the atoms, as in an electride, count as an atom's unless the density has a maximum there.", "The values leave out spin–orbit coupling."], "values": {"mean_charges_e": {"Hf": 0.87, "V": -1.44, "As": -1.89}, "charges_of_unlike_sites_e": {"Hf1": 1.04, "Hf2": 0.7}, "mean_basin_volumes_Å3": {"Hf": 17.3, "V": 19.6, "As": 24.6}}, "structure": {"cell": {"a": 7.367, "c": 3.678}, "sites": [["Hf", "3f", 0.4094, 0, 0], ["Hf", "3g", 0.7502, 0, 0.5], ["V", "1a", 0, 0, 0], ["As", "2d", "1/3", "2/3", 0.5]], "relaxed_in": "r²SCAN", "starting_structure": "a calculated one from the Open Quantum Materials Database"}, "ground_state": {"method": "r²SCAN", "program": "our DFT code", "energy_above_hull_meV_per_atom": 78, "magnetic_order": "none"}, "run_times": {"this_property": ["Our DFT code, r²SCAN single point with Bader charges (9 atoms, 686 k-points): 2.4 min on 4 vCPUs (Intel Xeon)."]}}